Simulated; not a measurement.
{"subject": "Diffusion of one Zn adatom on monolayer 1T-ZrS₂", "series": ["Adatoms on monolayer 1T-ZrS₂, in which the adatom changes", "Zn adatoms on free-standing monolayers, in which the monolayer changes"], "substrate": "The cell has Zr₁₆S₃₂ and one adatom, in 14.71 × 14.71 Å at 60°, and is 18.4 Å high. The sheet is free-standing, with no atom held, and its unstrained r²SCAN+rVV10 lattice constant is 3.678 Å. The clean slab was relaxed in each semilocal method, also from one random shake, which found nothing lower by over 0.02 eV.", "method": {"r²SCAN+rVV10": "Plane-wave PAW in the DFT code, with a cutoff of 450 eV (the middle of a smooth one), 2 × 2 k-points centred on Γ, Gaussian smearing of 0.01 eV extrapolated to zero, and a dipole correction. Spin is collinear, with a free moment. Each site and saddle is converged to 0.03 eV/Å on DFT's own forces, and each saddle's DFT curvature along its path is negative or nearly zero, unless a doubt says otherwise. Forces had an SCF tolerance of 1e-6 eV an atom, which is looser than the default. Each energy had the default, and the program's search for lower electronic states.", "rev-vdW-DF2": "Converged in the same way at its own lattice constant (-0.4%), with a cutoff of 420 eV. r²SCAN+rVV10's points didn't give its barriers, so it had a search of its own, from those paths.", "PBEsol": "Converged in the same way at its own lattice constant (-1.2%), with a cutoff of 420 eV. Its points began at r²SCAN+rVV10's, and it had no search of its own for other sites or paths.", "HSE06+D3(BJ)": "Single points on r²SCAN+rVV10's structures, at 420 eV, with the search for lower electronic states. D3 has its published weights, under which its coefficients can jump along a path, so the barriers are HSE06's without it. Only each route's highest saddle was repeated.", "search": "The learned potential PET-MAD-S v1.6.0 and then PET-OMat-S v1.0.0, corrected to this case's 46 r²SCAN+rVV10 points, proposed the structures. From 8 unlike places it found 3 sites and traced 3 paths between sites. Exchange with the surface's atoms isn't covered. Every energy here is DFT's, but which sites a saddle joins, and the stability of each point in other directions, rest on that corrected potential.", "left_out": "The energies have no zero-point or thermal part, and no spin–orbit coupling. The cell is neutral, and the surface has no defects but those named."}, "known_errors": ["Against 87 measured barriers on flat faces, mostly of metals, r²SCAN+rVV10's median error is 26% (0.08 eV), more often too high than too low, which misses our mark of 20%. Between cases that share an adatom or a substrate and differ by over 0.1 eV, it has the right order in 169 of 186 pairs, with a mean error of 47% of the mean difference. The measurements have errors too, and those of different laboratories sometimes differ severalfold. Only 9 of them aren't on metals (Ge(001), Si(001), TiO2(110), graphene), and there the median error is 31% (0.09 eV), or 26% in PBEsol.", "Against 26 measured adsorption energies of metal atoms, nearly all on metals, r²SCAN+rVV10's median error is 26% (0.53 eV; always guessing the measured median gives 15%), and it binds too strongly in 21. That misses our mark of 10%.", "A harder search from other starts, begun on another potential, was made for 10 random cases of this sort. It changed 1 of 8 barriers by over 0.03 eV (+0.03 eV), and 1 more had a value in only one of the searches. Rearranged structures are only met by chance, and it met one over 0.1 eV below the usual search's lowest in none of those cases. In one its lowest site was 0.4 eV (15%) higher.", "In 5 random cases on sheets, a wider cell changed barriers by a mean of 0.01 eV (2% of their mean size) and at most 0.02 eV, and adsorption energies by a mean of 0.03 eV (1% of their mean size) and at most 0.08 eV. In 1 case the larger cell gave no barrier."], "meanings": "An adsorption energy is from the clean slab and the free atom, and is negative where the atom binds. A barrier for hopping is the highest saddle on the lowest route that was found from the adatom's lowest site to a copy of it, less that site's energy. A structure counts as rearranged, and not as a site, if an atom of the slab has left its place, or if the adatom lies over 2 Å below where it would touch the slab from above (by covalent radii).", "doubts": ["Some of these results are doubtful; see the notes after them."], "energies_eV": {"barrier for hopping, in the easiest direction": {"r²SCAN+rVV10": 0.254, "rev-vdW-DF2": 0.052, "PBEsol": 0.507, "HSE06": 0.1}, "adsorption energy": {"r²SCAN+rVV10": -0.371, "rev-vdW-DF2": -0.2, "PBEsol": -0.708, "HSE06+D3(BJ)": -0.088}}, "agreement_between_methods": ["The barrier for hopping spans 0.455 eV among these 4 methods, or 199% of their mean size.", "The adsorption energy spans 0.620 eV among these 4 methods, or 181% of their mean size.", "They agree on the sign of each energy that more than one of them gives."], "rates_per_second": {"about": "At 25, 100, 250 and 400 °C, for crossing one copy of that saddle from the site that its barrier counts from, by transition-state theory with no tunnelling or recrossing. Every method takes r²SCAN+rVV10's prefactors, which treat the adatom alone, on a held slab, as a quantum harmonic oscillator. The prefactors haven't been checked against measurements, and an error of 0.1 eV in a barrier changes a rate 49-fold at 25 °C and 5.6-fold at 400 °C.", "hopping, in the easiest direction": {"prefactor": "9.4e12, 9.2e12, 9.0e12, 8.9e12 (from vibrations of 3.5, 6.0 and 6.0 THz at the site, and 3.7 and 3.8 THz across the saddle)", "note": "The barrier is under 3 kT from 25 °C in rev-vdW-DF2, and from 250 °C in HSE06. The motion is then no longer by separate hops, and the rate is only a scale.", "r²SCAN+rVV10": "4.8e8, 3.4e9, 3.2e10, 1.1e11", "rev-vdW-DF2": "1.2e12, 1.8e12, 2.8e12, 3.7e12", "PBEsol": "2.5e4, 1.3e6, 1.2e8, 1.4e9", "HSE06": "1.9e11, 4.1e11, 9.8e11, 1.6e12", "fastest_over_slowest": "4.9e7, 1.4e6, 2.4e4, 2.5e3"}}, "routes_in_r²SCAN+rVV10": {"barrier for hopping, in the easiest direction": "Routes of this height span the whole plane. On the corrected potential one of them has 2 moves, of 2.1 and 2.1 Å, and advances by (1.8, 3.2) Å."}, "sites_and_saddles_in_r²SCAN+rVV10": {"lowest site": {"place": "the site above a chalcogen of the lower plane", "nearest_neighbours_A": "3 S at 2.23, 3 Zr at 3.21", "height_over_the_clean_slab's_outermost_atom_A": 0.74, "most_displaced_atom_of_the_slab": "Zr, by 0.17 Å", "adatom's_Bader_charge_e": 0.94, "adatom's_Hirshfeld_moment_muB": 0.03, "cell's_moment_muB": 1.0, "atoms_around_the_adatom_A": "Zn 0.00 0.00 0.00; S -1.84 -1.06 -0.69; S 0.00 2.12 -0.69; S 1.84 -1.06 -0.69; Zr -1.91 1.10 -2.33; Zr 0.00 -2.20 -2.33; Zr 1.91 1.10 -2.33; S 0.00 0.00 -3.66"}, "saddle of the hop": {"energy_over_the_lowest_site_eV": 0.254, "place": "0.9 Å from the site above Zr", "nearest_neighbours_A": "2 S at 2.38, 1 S at 3.36, 1 Zr at 3.37", "height_over_the_clean_slab's_outermost_atom_A": 1.52, "most_displaced_atom_of_the_slab": "Zr, by 0.27 Å", "adatom's_Bader_charge_e": 0.61, "adatom's_Hirshfeld_moment_muB": 0.64, "cell's_moment_muB": 1.0, "adatom's_rough_share_of_the_motion_along_the_path": 0.94, "atoms_around_the_adatom_A": "Zn 0.00 0.00 0.00; S 1.00 1.49 -1.56; S -0.79 -1.61 -1.56; S -2.57 1.48 -1.57; Zr -0.84 0.48 -3.23; S 2.83 -1.63 -1.52"}, "other site 1": {"energy_over_the_lowest_site_eV": 0.215, "place": "the site above Zr", "nearest_neighbours_A": "3 S at 2.26, 1 Zr at 2.85", "height_over_the_clean_slab's_outermost_atom_A": 0.91, "most_displaced_atom_of_the_slab": "Zr, by 0.50 Å", "adatom's_Bader_charge_e": 0.93, "adatom's_Hirshfeld_moment_muB": 0.01, "cell's_moment_muB": 0.5, "atoms_around_the_adatom_A": "Zn 0.00 0.00 0.00; S 1.78 1.03 -0.95; S -1.78 1.03 -0.96; S 0.00 -2.05 -0.96; Zr 0.00 0.00 -2.85; S 0.00 4.21 -0.88; S 3.65 -2.11 -0.88; S -3.65 -2.11 -0.88"}}, "in_the_other_searches": {"rev-vdW-DF2": {"lowest site": {"place": "the site above a chalcogen of the lower plane", "nearest_neighbours_A": "1 S at 3.21, 2 S at 3.22", "size_of_the_adatom's_moment_muB": 0.0}, "saddle of the easiest hop": {"place": "0.5 Å from a bond's middle", "nearest_neighbours_A": "1 S at 3.35, 1 S at 3.85, 1 S at 3.86", "size_of_the_adatom's_moment_muB": 0.0}}}, "clean_surface": {"band_edges_on_a_Γ_centred_3x3_mesh_from_the_vacuum_eV": {"r²SCAN+rVV10": [-6.8, -5.26], "HSE06+D3(BJ)": [-7.11, -5.08]}, "the_same_at_the_k_points_of_the_adatom's_runs,_which_can_miss_the_edges": {"r²SCAN+rVV10": [-6.8, -5.27], "HSE06+D3(BJ)": [-7.11, -5.08]}}, "free_atom": {"moment_muB": {"r²SCAN+rVV10": 0.0, "rev-vdW-DF2": 0.0, "PBEsol": 0.0, "HSE06+D3(BJ)": 0.0}}, "notes_on_the_results": {"doubts": ["r²SCAN+rVV10 converged on a lower saddle than the one given, which the search's last paths don't include, so it may have missed a lower route.", "The separate search in rev-vdW-DF2 gave a lower barrier for hopping in the easiest direction. Its saddle isn't quite r²SCAN+rVV10's, so the difference may be a missed path's, and not the functional's.", "In r²SCAN+rVV10 the lowest site, saddle of the hop and other site 1 have partly filled or nearly touching levels, so the energy and moment there may depend on the cell and the k-mesh, and no polaron was sought.", "For the lowest site and saddle of the hop, the program warned in HSE06+D3(BJ) of excitonic instability.", "For the lowest site, the program warned in HSE06+D3(BJ) that it couldn't confirm the electronic state as the lowest.", "For the lowest site and saddle of the hop, the program warned in HSE06+D3(BJ) that the state's uneven filling of the k-points may be an artefact of exact exchange.", "In HSE06+D3(BJ) the lowest site and saddle of the hop have partly filled or nearly touching levels, so the energy and moment there may depend on the cell and the k-mesh, and no polaron was sought."]}, "run_times": ["r²SCAN+rVV10 scan of a sheet's lattice constant in the DFT code (3 atoms): 15 s on 8 vCPUs (AMD EPYC).", "r²SCAN+rVV10 relaxation of a clean slab (48 atoms): 91 s on 16 vCPUs (AMD EPYC).", "search for sites and paths on the learned potential PET-MAD-S v1.6.0 (49 atoms): 49 s on 8 vCPUs (Intel Xeon).", "r²SCAN+rVV10 single points that steer the search in the DFT code, 6 runs (49 atoms): 9 to 25 s each on one H100.", "search for sites and paths on the learned potential PET-MAD-S v1.6.0, corrected to the DFT points so far (49 atoms): 108 s on 8 vCPUs (Intel Xeon).", "r²SCAN+rVV10 points that settle a minimum, and its search for lower states, in the DFT code, 4 runs (49 atoms): 41 to 78 s each on one H100.", "r²SCAN+rVV10 points that settle a saddle, and its search for lower states, in the DFT code, 3 runs (49 atoms): 35 to 81 s each on one H100.", "search for sites and paths on the learned potential PET-OMat-S v1.0.0, corrected to the DFT points so far, 5 runs (49 atoms): 109 to 208 s each on 8 vCPUs (AMD EPYC, Intel Xeon).", "r²SCAN+rVV10 single point of a clean slab, with the search for lower states, in the DFT code (48 atoms): 91 s on 16 vCPUs (AMD EPYC).", "r²SCAN+rVV10 states of a free atom in the DFT code (1 atoms): 23 s on 8 vCPUs (AMD EPYC).", "r²SCAN+rVV10 single point of a clean slab, for its band edges, in the DFT code (48 atoms): 8 s on one H200.", "r²SCAN+rVV10 single points for the adatom's vibrations in the DFT code, 2 runs (49 atoms): 22 s each on one H100.", "rev-vdW-DF2 scan of a sheet's lattice constant in the DFT code (3 atoms): 20 s on 8 vCPUs (AMD EPYC).", "rev-vdW-DF2 relaxation of a clean slab, 2 runs (48 atoms): 13 to 60 s each on 16 vCPUs (AMD EPYC).", "rev-vdW-DF2 single point of a clean slab, with the search for lower states, in the DFT code (48 atoms): 45 s on 16 vCPUs (AMD EPYC).", "rev-vdW-DF2 states of a free atom in the DFT code (1 atoms): 14 s on 8 vCPUs (AMD EPYC).", "rev-vdW-DF2 points that settle a minimum, and its search for lower states, in the DFT code, 3 runs (49 atoms): 26 to 30 s each on one H100.", "rev-vdW-DF2 points that settle a saddle, and its search for lower states, in the DFT code, 2 runs (49 atoms): 29 to 36 s each on one H100.", "rev-vdW-DF2 single points that steer the search in the DFT code, 4 runs (49 atoms): 8 to 16 s each on one H100.", "PBEsol scan of a sheet's lattice constant in the DFT code (3 atoms): 11 s on 8 vCPUs (AMD EPYC).", "PBEsol relaxation of a clean slab, 2 runs (48 atoms): 12 to 39 s each on 16 vCPUs (AMD EPYC).", "PBEsol single point of a clean slab, with the search for lower states, in the DFT code (48 atoms): 30 s on 16 vCPUs (AMD EPYC).", "PBEsol states of a free atom in the DFT code (1 atoms): 11 s on 8 vCPUs (AMD EPYC).", "PBEsol points that settle a minimum, and its search for lower states, in the DFT code, 3 runs (49 atoms): 23 to 73 s each on one H100.", "PBEsol points that settle a saddle, and its search for lower states, in the DFT code (49 atoms): 26 s on one H100.", "HSE06+D3(BJ) single point of a clean slab, with the search for lower states, in the DFT code (48 atoms): 27 s on one H200.", "HSE06+D3(BJ) states of a free atom in the DFT code (1 atoms): 31 s on 8 vCPUs (AMD EPYC 9755).", "HSE06+D3(BJ) single point of a clean slab, for its band edges, in the DFT code (48 atoms): 14 s on one H200.", "HSE06+D3(BJ) single points, with the search for lower states, in the DFT code (49 atoms): 73 s on one H100."]}